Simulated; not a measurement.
{"formula": "VS3O9", "space_group": "Cc", "property": "lattice thermal conductivity", "of": {"temperature_K": 600}, "method": {"name": "the phonons' Boltzmann equation with three-phonon, four-phonon and isotope scattering but none by spins, and wave-like tunnelling between branches, on forces from r²SCAN+U", "program": "The DFT code, phono3py 4.13 and FourPhonon 1.3, with our own scripts for the force constants", "known_error": "In our tests near 300 K, some in PBEsol, crystals that were too anharmonic for this method or had imaginary modes came out at 0.3 to 4 times the measured value."}, "notes": ["The crystal is taken as perfectly ordered, and any mixing of its elements on one kind of site, as in a solid solution, would usually lower the conductivity, and greatly if their masses differ widely.", "An element's sites are numbered in the order in which the structure lists them.", "Wavevectors q are in the reciprocal axes of the conventional cell.", "The remaining notes are on the crystal's structure and ground state.", "In our tests on oxides, the gap in r²SCAN with a U missed measured ones by 0.5 eV on average, and was about as often too wide as too narrow.", "r²SCAN+U can choose the wrong magnetic order, or give one to a crystal that really has none."], "caution": "Some of these results are doubtful; see the notes after them.", "values": {"conductivity_W_per_m_K": null}, "structure": {"cell": {"a": 13.334, "b": 6.692, "c": 9.607, "beta": 123.07}, "sites": [["V", "4a", 0, 0.2041, 0], ["S", "4a", 0.0455, 0.3383, 0.69], ["S", "4a", 0.2701, 0.0141, 0.7723], ["S", "4a", 0.3598, 0.3688, 0.7019], ["O", "4a", 0.0391, 0.3175, 0.8369], ["O", "4a", 0.0508, 0.4529, 0.1471], ["O", "4a", 0.1562, 0.0227, 0.1167], ["O", "4a", 0.2646, 0.1447, 0.8861], ["O", "4a", 0.2402, 0.4299, 0.5831], ["O", "4a", 0.3333, 0.1731, 0.3425], ["O", "4a", 0.3556, 0.123, 0.7208], ["O", "4a", 0.4132, 0.4431, 0.8709], ["O", "4a", 0.4462, 0.388, 0.6548]], "relaxed_in": "r²SCAN+U (U = 1 eV on V)", "starting_structure": "a calculated one from the Alexandria database"}, "ground_state": {"method": "r²SCAN+U", "program": "dft", "energy_above_hull_meV_per_atom": 89, "magnetic_order": "antiferromagnetic"}, "notes_on_the_results": {"notes": ["The conductivity isn't settled, since at 600 K the calculated widths of its phonons are on average 45.4% of their frequencies, counting none as over 100%, and we trust this perturbation theory only up to 8%. Without four-phonon scattering, whose calculated rates are unsure once they are so high, the mean width would be 8.5%. The fitted force constants give no imaginary phonon.", "The solution itself came to 1.50 W/(m K), as a mean over directions. That and the figures below may be far off, and count as no values. In our tests, crystals that were too anharmonic mostly came out at 0.4 to 0.9 times their measured conductivities, but CuI at 4 times. The force constants were fitted to the forces in 70 randomly displaced supercells, with Born charges found by perturbation theory with PBEsol+U, on the crystal as relaxed in that, with a U of 2.4 eV on V.", "By direction, the solution came to 1.41 W/(m K) along a, 1.51 along b and 1.66 along c, and its principal values are 1.34, 1.51 and 1.66. The lowest lies 6° from the normal to b and c.", "The forces are those of the antiferromagnetic state that was calculated, at 0 K. Its spins then have less symmetry than the crystal, so the fit averages the force constants over their domains, and misses the harmonic forces by 1.0%. Heat that the spins carry is left out, and so is their scattering of phonons. That scattering would lower the lattice's part, above all where the spins are disordered. In our test at 300 K, MnF₂, MnO and MnTe, and NiO and Fe₂O₃ with a U, came out at 0.7 to 1.4 times their measured conductivities, but Cr₂O₃ at 3.4 times.", "The heat capacity is 2.57 MJ/(m³ K). In displacements as large as classical thermal motion's, the cubic forces are 21% of the harmonic ones. The strongest bonds set that figure, which says little of a loosely held atom. Over all the modes, most of which carry little heat, the phonons' widths are on average 45.4% of their frequencies, and would be 8.5% without four-phonon scattering. Four-phonon collisions make 68% of the scattering of those that carry the heat.", "Half of the heat is carried by phonons below 201 cm⁻¹, and nine tenths below 702, in a spectrum that reaches 1375 and whose widest gap runs from 730 to 975. Half is carried by free paths of over 0.09 nm, in modes that hold 6.8% of the heat capacity. Half is carried by phonons that are faster than 1.0 km/s, and half by those that live longer than 0.10 ps. These medians follow whichever modes still carry the heat, so more scattering can raise them.", "By frequency, in steps of 100 cm⁻¹ from zero, the shares of the heat are 35, 14, 21, 10, 1, 7, 2, 5, 0 and 1%, with 4% above 1000. By branch, counted from the lowest at each wavevector, the first 6 carry 10, 10, 4, 2, 2 and 2%, and the other 72 together 69%.", "These are the 8 modes with the largest shares of the heat on this mesh of 210 wavevectors, each with its number of equivalent wavevectors, its frequency, speed and lifetime, and their joint share: branch 1 at q = (1/3, 0, −1/5), ×2, 22 cm⁻¹, 2.4 km/s, 0.53 ps, 3.1%; branch 2 at q = (1/3, 1/7, −1/5), ×4, 26 cm⁻¹, 2.2 km/s, 0.17 ps, 1.3%; branch 1 at q = (1/3, 0, 0), ×2, 20 cm⁻¹, 1.9 km/s, 0.37 ps, 1.3%; branch 2 at q = (1/3, 1/7, 0), ×4, 30 cm⁻¹, 2.5 km/s, 0.12 ps, 1.2%; branch 2 at q = (0, 1/7, 0), ×2, 21 cm⁻¹, 2.9 km/s, 0.17 ps, 1.2%; branch 3 at q = (1/3, 0, 0), ×2, 45 cm⁻¹, 3.7 km/s, 0.08 ps, 1.1%; branch 1 at q = (0, 1/7, 0), ×2, 16 cm⁻¹, 2.2 km/s, 0.25 ps, 0.9%; branch 3 at q = (1/3, 0, −1/5), ×2, 39 cm⁻¹, 3.9 km/s, 0.06 ps, 0.9%. The modes nearest Γ also stand for the longer waves that the mesh misses, so their shares, and those of the lowest frequencies, depend on the mesh. The four-phonon rates are sampled at random, so the lifetime and share of a mode that is scattered mostly that way can be far off.", "It would be 13% higher without four-phonon scattering, the same with one isotope of each element, and the same by relaxation times, which treat every collision as resisting the flow. Tunnelling between modes gives 99% of it, or 1.5 W/(m K), which is left out of the shares of the heat above. In grains of 100 nm, whose walls scatter every phonon, it is 1.50 W/(m K), or 100% as much. That includes 1.5 W/(m K) of tunnelling, which was calculated again with the walls' scattering added to the modes' widths. Of the heat in those grains, tunnelling aside, half is carried below 201 cm⁻¹ and nine tenths below 702, and the lowest three branches carry 24%. With tunnelling, the conductivity within such a grain is 1.41 W/(m K) along a, 1.51 along b and 1.66 along c. Tunnelling isn't calculated again for the mean values without four-phonon scattering and with one isotope of each element, but is held at 1.5 W/(m K).", "By the fitted force constants, the lowest optical mode at Γ is 43 cm⁻¹, with 73% of its kinetic energy on O (22% on O5 and 15% on O2) and 22% on S (14% on S1); and the lowest mode of the waves that double the cell, at q = (0, 0, 1/2), is 22 cm⁻¹, with 69% of its kinetic energy on O (22% on O5 and 12% on O9) and 22% on S. Under 40 cm⁻¹ the fit can be off by tens of cm⁻¹, and can hide a weak instability. A mode can be low because its atoms are heavy, so these shares needn't show which atom is held most loosely.", "At 600 K its phonons are strongly damped. Heat then also shifts their frequencies, which is left out, and can change the value by a third or more. The widths and the four-phonon share may be too high, and the conductivity too low, since the crystal has stiff bonds, with phonons up to 1375 cm⁻¹, and where such bonds swing, as in a molecular ion, this method can overstate four-phonon scattering.", "A separate calculation of its harmonic spectrum, by frozen waves, found no imaginary mode at its own wavevectors."]}, "run_times": {"this_property": ["Drawing of randomly displaced supercells: 12 s on 4 vCPUs (AMD EPYC).", "r²SCAN+U single point, 74 runs (spin-polarised): from 41 s (156 atoms, 4 k-points) to 15 min (260 atoms, 2×2×2 k-mesh) on 16 vCPUs, summing to 4.2 h.", "PBEsol+U single point, 2 runs (52 atoms, spin-polarised): 32 s (60 k-points) and 40 s (18 k-points) on 16 vCPUs.", "PBEsol+U relaxation (52 atoms, 18 k-points, spin-polarised, 11 steps): 92 s on 16 vCPUs (Intel Xeon).", "PBEsol+U single point with band energies, 2 runs (52 atoms, 60 k-points, spin-polarised): 2.8 min (bands at 60 k-points) and 4.2 min (bands at 77 k-points) on 16 vCPUs (Intel Xeon).", "PBEsol+U DFPT permittivity and Born charges with their ground state (52 atoms, 40 k-points, further k-points of its own for the field's response, spin-polarised): 3.0 min on 16 vCPUs (AMD EPYC).", "phono3py and FourPhonon, phonon Boltzmann transport with three-phonon scattering and randomly sampled four-phonon processes, after a fit of force constants to given forces (26 atoms, 210 three-phonon q-points): 16 min on 16 vCPUs (Intel Xeon).", "Together these used 75 vCPU-hours."]}}